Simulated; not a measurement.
{"formula": "Zn2P2O7", "space_group": "C2/m", "property": "quasiparticle band gap", "method": {"name": "G₀W₀ from r²SCAN with the DFT code's correction for the incomplete basis and the self-energy's off-diagonal terms, without phonons or spin–orbit coupling, but for the values that name the coupling", "program": "The DFT code, with the basis correction and the off-diagonal terms from", "known_error": "In our tests on 8 compounds of Zn, G₀W₀ from r²SCAN with the basis correction and the self-energy's diagonal alone missed 4 measured band gaps by 0.3 eV on average (by 11% in the median) and by 0.6 at worst, and was too wide in 3 and too narrow in 1. It lay from 0.13 eV below to 1.20 eV above the 4 measured optical gaps, which excitons can lower, and differed from them by 18% in the median. Spin–orbit coupling was included in those tests. This record also has the off-diagonal terms, which usually narrow the gaps of Zn's oxides. With them and with spin–orbit coupling, in 3 compounds of Zn, G₀W₀ from r²SCAN missed 3 measured band gaps by 0.2 eV on average (by 9% in the median) and by 0.3 at worst, and was too wide in 2 and too narrow in 1."}, "notes": ["For the gap with spin–orbit coupling, each band edge is moved as the coupling moves it in r²SCAN.", "Excitons absorb light below this gap: by some tens of meV in a covalent semiconductor, by up to several tenths of an eV in an oxide, and by 1 to 4 eV where molecular ions or separate groups, such as NO₂⁻ or VO₄³⁻, hold them.", "Coordinates of k are in the reciprocal axes of the conventional cell.", "The remaining notes are on the crystal's structure and ground state.", "A real form can lie above another if it is made at high pressure or temperature. DFT can also misrank two forms, as r²SCAN puts rutile above anatase, and hcp Co above bcc."], "values": {"band_gap_eV": 7.26, "gap_type": "indirect", "valence_top_at": "zone-boundary point k = (0, 0, 0.5)", "conduction_bottom_at": "Γ", "least_direct_gap_eV": 7.82, "least_direct_gap_at": "Γ", "numerical_error_eV": 0.25, "quasiparticle_weight_at_valence_top": 0.81, "quasiparticle_weight_at_conduction_bottom": 0.86, "gap_between_the_same_states_in_r²SCAN_eV": 4.56, "gap_between_the_same_states_with_bare_exchange_eV": 15.4, "band_gap_with_spin_orbit_eV": 7.26, "least_direct_gap_with_spin_orbit_eV": 7.82}, "structure": {"cell": {"a": 6.564, "b": 8.264, "c": 4.512, "beta": 104.86}, "sites": [["Zn", "4g", 0, 0.3094, 0], ["P", "4i", 0.2157, 0, 0.4071], ["O", "2c", 0, 0, 0.5], ["O", "4i", 0.382, 0, 0.7136], ["O", "8j", 0.2224, 0.153, 0.222]], "relaxed_in": "r²SCAN", "starting_structure": "a calculated one from the Materials Project"}, "ground_state": {"method": "r²SCAN", "program": "dft", "energy_above_hull_meV_per_atom": 10, "band_gap_eV": 4.56, "magnetic_order": "none"}, "notes_on_the_results": {"notes": ["On 64 k-points, with the screening and the empty bands cut off at 100 eV, G₀W₀'s gap is an unconverged 6.83 eV between the two states that form the edges with the basis correction, but before the bands mix. Extrapolating the mesh, from 24 and 64 points, changes that by −0.01 eV. The DFT code's own correction for the incomplete basis, taken from two further runs on that finer mesh, one without it and one with it and with the program's own choice of bands and screening cutoff, changes it by +0.57 eV. The self-energy's off-diagonal terms, which let the bands mix, are from one more run on that mesh, and change the gap by −0.13 eV. The numerical error is about ±0.25 eV, mostly from the basis. The basis's share of that error isn't measured for this crystal, but is taken as 40% of the correction, and at least 0.25 eV. That of the mixing isn't estimated, and is left out.", "Where r²SCAN mixes Zn's filled 3d levels into the valence top, the off-diagonal terms can undo part of that and raise the top, though no second code has checked by how much.", "The weights Z, the gaps between the same states and any remark on the bands' order are for the states before they mix.", "The compact d levels of Zn converge very slowly with the basis in GW, so where they form a band edge, the gap rests on the DFT code's correction for that basis, and may be off by a few tenths of an eV. Its accuracy isn't established for Zn, where the error may be larger.", "Spin–orbit coupling changes r²SCAN's gap by under 0.02 eV.", "The quasiparticle equation is linearised, but for the off-diagonal terms' effect, which is the difference between its roots with and without them. The weights Z are from the runs without the basis correction.", "The DFT code gives the quasiparticle levels and their correction for the basis, and our own scripts extrapolate them in k-points and interpolate them onto a denser mesh of k-points.", "The remaining notes are on the crystal's structure and ground state.", "The crystal lies 10 meV per atom above another structure of this formula, one from the Materials Project in space group Pbcm.", "Another structure of this formula, a measured one (COD 2310787) in space group C2/c, lies 7 meV per atom below the crystal."]}, "run_times": {"this_property": ["G₀W₀@r²SCAN quasiparticle energies with their ground state (11 atoms, 24 k-points, 307 bands, 100 eV screening cutoff): 15 s on 4 vCPUs (AMD EPYC).", "G₀W₀@r²SCAN quasiparticle energies with their ground state (11 atoms, 4×4×4 k-mesh, 307 bands, 100 eV screening cutoff): 14 s on 16 vCPUs (AMD EPYC).", "r²SCAN single point with band energies (11 atoms, 80 k-points, bands at 24 k-points): 6 s on 4 vCPUs (AMD EPYC).", "G₀W₀@r²SCAN quasiparticle energies without the basis correction, with their ground state (11 atoms, 4×4×4 k-mesh, 307 bands, 100 eV screening cutoff): 4.9 min on 4 vCPUs (Intel Xeon).", "G₀W₀@r²SCAN quasiparticle energies with the basis correction, with their ground state (11 atoms, 4×4×4 k-mesh, 208 bands, 100 eV screening cutoff): 4.9 min on 4 vCPUs (Intel Xeon).", "G₀W₀@r²SCAN quasiparticle energies with the basis correction and off-diagonal terms, with their ground state (11 atoms, 4×4×4 k-mesh, 208 bands, 100 eV screening cutoff): 71 s on 4 vCPUs (Intel Xeon).", "r²SCAN+SOC single point with band energies (11 atoms, 80 k-points, with a search for the band edges over many further k-points): 10 s on 16 vCPUs (AMD EPYC).", "Together these used 52 vCPU-minutes."]}}